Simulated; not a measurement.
{"formula": "Mn3Sn", "space_group": "P6_3/mmc", "property": "relaxed structure and ground state", "method": {"name": "r²SCAN", "program": "VASP 6.6.1", "in_general": "The crystal is relaxed with density functional theory in VASP, a plane-wave PAW code, using r²SCAN, a meta-GGA functional, with spin. DFT starts from a learned potential's guess (PET-MAD or PET-OMat) where that lies near the starting structure, and from the starting structure too where the guess goes far. A few collinear magnetic orders are tried wherever a moment survives, and the relaxation keeps the starting symmetry unless such an order lowers it. All this is at 0 K, for perfectly ordered crystals, without zero-point energy, spin–orbit coupling, a Hubbard U or long-range dispersion forces. VASP gives the energies, forces and stresses, and our own optimiser moves the atoms and the cell, with the stress corrected for the finite cutoff.", "caveats": ["Grey tin, the reference for Sn, really lies about 0.02 eV per atom below white tin, the metal (Mehl et al., arXiv:2010.07168), and r²SCAN makes that 0.13. So a metal's formation energy can be about 0.1 eV too high for each Sn atom, as our fit to measured intermetallics also finds, with a wide scatter. That changes its energy above competing phases only as far as elemental Sn is one of those competing phases.", "In our tests r²SCAN made most magnetic metals' net moments too large, a few by over half. A weak moment can be several times too large, and even a large one may not be real.", "Real crystals have a little extra Mn on the Sn sites. This is the ideal Mn₃Sn."]}, "notes": ["Grey tin, the reference for Sn, really lies about 0.02 eV per atom below white tin, the metal (Mehl et al., arXiv:2010.07168), and r²SCAN makes that 0.13. So a metal's formation energy can be about 0.1 eV too high for each Sn atom, as our fit to measured intermetallics also finds, with a wide scatter. That changes its energy above competing phases only as far as elemental Sn is one of those competing phases.", "In our tests r²SCAN made most magnetic metals' net moments too large, a few by over half. A weak moment can be several times too large, and even a large one may not be real."], "caution": "Some of these results are doubtful; see the notes after them.", "structure": {"cell": {"a": 5.801, "c": 4.613}, "sites": [["Mn", "6h", 0.8397, 0.6794, 0.25], ["Sn", "2c", "1/3", "2/3", 0.25]], "relaxed_in": "r²SCAN", "starting_structure": "a measured one from the Crystallography Open Database", "before_relaxation": {"space_group": "P6_3/mmc", "cell": {"a": 5.67, "c": 4.53}, "sites": [["Mn", "6h", 0.833, 0.666, 0.25], ["Sn", "2c", "1/3", "2/3", 0.25]]}}, "values": {"volume_Å3_per_atom": 16.81, "density_g_per_cm3": 7.0, "formation_energy_eV_per_atom": -0.034, "cohesive_energy_eV_per_atom": 3.26, "band_gap_eV": 0.0, "magnetic_order": "ferrimagnetic", "net_spin_moment_μB_per_formula_unit": 3.93, "largest_atomic_spin_moment_μB": 3.92}, "measured": ["Measured at an unlisted temperature: a = 5.670 Å and c = 4.530 Å (Transactions of the Metallurgical Society of AIME 242, 1661, 1968; COD 1522909). The relaxed volume is 6.6% larger. In the measured cell, the relaxed fractional coordinates put every atom within 0.07 Å of its measured place."], "notes_on_the_results": {"notes": ["Relaxed Mn₃Sn: space group P6_3/mmc, 8 atoms in the primitive cell, 16.81 Å³ per atom, 7.00 g/cm³", "Neighbours: Mn has 8 Mn (2 at 2.79, 4 at 2.81 and 2 at 3.01 Å) and 4 Sn (2 at 2.89 and 2 at 2.90 Å) [anticuboctahedron]. Sn has 12 Mn (6 at 2.89 and 6 at 2.90 Å) [anticuboctahedron].", "DFT ends in this structure both from the starting structure and from a learned potential's guess.", "Formation energy: −0.034 eV per atom, from antiferromagnetic δ-Mn (space group Im-3m, lower in r²SCAN than its usual form) and grey Sn (space group Fd-3m).", "Magnetism: undecided, since the lowest states are too close to rank with confidence. One has opposed spins and no net moment, and the results here are for another, which is ferrimagnetic, with a net moment of 3.93 μB per formula unit (μ₀M = 0.680 T). Spins are opposed in 2/3 of the Mn–Mn pairs at 2.79 Å and in 2/3 at 2.81 Å. The moments within atomic spheres, whose radii are about 0.4 of each atom's shortest bond and so grow with it, are Mn 3.92 and −3.91; Sn −0.05 μB.", "No state is clearly lower than this one, of those found from 13 collinear starts. On the structure relaxed from parallel spins, rougher runs with fewer k-points give the states these energies in meV per Mn, by the share of Mn–Mn pairs that are opposed: this order (2/3 at 2.83 Å, 2/3 at 2.98 Å and none at 4.01 Å), −24; none at 2.83 Å, 2/3 at 2.98 Å and none at 4.01 Å, −22; 2/3 at 2.83 Å, none at 2.98 Å and none at 4.01 Å, −15.7; 2/3 at 2.83 Å, 2/3 at 2.98 Å and 1/3 at 4.01 Å, −2.7; parallel, 0. With each relaxed and with the full k-points, this state lies 30 meV per Mn below parallel spins. The list leaves out further states, from +7.1 up.", "By our own fit to the orders' energies, the couplings compete. So a non-collinear order, which this search leaves out, is likely to be lower.", "This order strains the crystal by up to 0.3% and shifts atoms by up to 0.07 Å, which is averaged out in the structure above.", "Band gap (r²SCAN): none, so it is a metal. The density of states at the Fermi level, averaged over about 0.1 eV, is 0.75 per eV per atom. Its spin polarisation is 13%, in favour of the minority spin."], "on_the_method": {"caveats": ["Its ground state is ferrimagnetic by opposed spins, unequal in size or number, on sites that are all alike in the starting structure."]}}, "run_times": {"this_calculation": ["VASP, r²SCAN single point, 11 runs (8 atoms, spin-polarised, light settings): from 2.1 min (4×4×4 k-mesh) to 15 min (252 k-points) on 4 vCPUs, summing to 99 min.", "VASP, r²SCAN single point, 9 runs (spin-polarised): from 5.3 min (8 atoms, 441 k-points) to 3.4 h (16 atoms, 216 k-points) on 16 vCPUs, summing to 5.1 h.", "The learned potential PET-OMat, finite-difference Hessian to precondition DFT's relaxation, 7 runs: from 8 s to 15 s (both of those: 8 atoms) on 4 vCPUs, summing to 70 s.", "VASP, r²SCAN relaxation, 7 runs (spin-polarised): from 6.2 min (8 atoms, 80 k-points, 3 steps) to 2.4 h (16 atoms, 105 k-points, 6 steps) on 16 vCPUs, summing to 4.2 h.", "VASP, r²SCAN single point with band energies (8 atoms, 432 k-points, bands at 166 k-points, spin-polarised): 23 min on 16 vCPUs (AMD EPYC).", "Together these used 161 vCPU-hours."]}}